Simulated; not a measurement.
{"series": "the step the O vacancy + H₂ → 2 H on its cations, at the O vacancy of amorphous Al₂O₃ in a stack of Al₂O₃ on GaN(0001), by its depth at interface 1, the Ga face, (0001), of GaN under Al₂O₃", "what_changes": "its depth, and with it the local bonds and strain, which differ from site to site", "about": "These values are gathered from the members' own records, and the series may have further members that aren't given here. A pair of members is compared in the methods that have both. The methods disagree on it if two put it in opposite orders, each by more than any stated margin, and it's otherwise too close to tell if one is within that margin. Signs are counted likewise. A percentage is null where the mean size is within the margin. Agreement between methods doesn't show that they're right.", "quantities": [{"quantity": "the barrier from the start, in eV", "methods_and_checks": ["Plane-wave PAW DFT, with waves that fade out about a cutoff of 510 eV and end at 561, the one k-point (¼, ¼, ¼) and 0.01 eV of Gaussian smearing. A learned potential proposed each route, and r²SCAN and HSE06 each relaxed its ends and its elastic band, unless a member's note says otherwise. The other hybrids are single points on HSE06's path, and the other functionals on r²SCAN's. Each member has its own lowest route, so the partner atoms can differ, as well as what the series changes. A route has a start and an end. Each is this route's own local minimum, with the reactants or the products side by side, and their lowest form can lie well under it. A site alone was relaxed once from the clean stack's structure, with no search for lower forms. Against 10 measured activation energies of H₂'s reaction with dangling bonds and of the H's loss, with zero-point terms, HSE06 was 0.35 eV off on average (16% of their size). That missed our marks, but beat predicting no change between like cases. The others' mean misses were: HISS 0.36 eV (17%), r²SCAN 0.39 eV (18%). At the Si and Ge of a channel, its barriers counted from H₂ in the gas were on average 0.33 eV too low (21%), and its energies to free an H atom 0.48 eV too high (18%). Some of the measured barriers count from H₂ dissolved in the oxide, which could move that first error by 0.1 eV (6%) either way. Those are all in Si, SiGe, SiC or SiO₂, and no other material's, passivant's or step's energy was checked. On Al₂O₃ on GaN(0001): The disorder of so small a cell leaves a built-in field of about 0.9 V/nm in the film, in HSE06, which shifts its levels with depth. The Al₂O₃ has partly ordered, following the crystal, with its O in five planes, so it is no true glass, though its band edges are taken as the glass's."], "members": [{"member": "at a depth of 0.8 Å (O157, which was bonded to two Al and one Ga)", "note": "The two paths differ in whether O212–Al228 changes, so some of the functionals' spread may come from that.", "HSE06": 1.25, "HISS": 1.34, "r²SCAN": 1.25, "r²SCAN+rVV10": 1.25, "RPBE": 1.3}, {"member": "at a depth of 1.1 Å (O154, which was bonded to two Al and one Ga)", "note": "The two paths differ in whether O267–Al275 changes, so some of the functionals' spread may come from that.", "HSE06": 0.4, "HISS": 0.43, "r²SCAN": 0.4, "r²SCAN+rVV10": 0.41, "RPBE": 0.44}, {"member": "at a depth of 2.7 Å (O206, which was bonded to three Al)", "note": "In r²SCAN another route's start, with the reactants placed otherwise, lies 0.15 eV under this one's, so the barrier from there is that much higher.", "HSE06": 0.21, "HISS": 0.3, "r²SCAN": 0.09, "r²SCAN+rVV10": 0.09, "RPBE": 0.07}, {"member": "at a depth of 4.8 Å (O207, which was bonded to three Al)", "HSE06": 1.05, "HISS": 1.1, "r²SCAN": 0.98, "r²SCAN+rVV10": 0.99, "RPBE": 1.08}], "agreement": {"margin": 0.05, "all methods": {"on_each_member's_sign": {"agree": 4, "disagree": 0}, "on_each_pair's_order": {"agree": 6, "disagree": 0}}, "HISS against HSE06": {"on_each_member's_sign": {"agree": 4, "disagree": 0}, "on_each_pair's_order": {"agree": 6, "disagree": 0}, "mean_difference": 0.065, "mean_absolute_difference_as_percent_of_the_mean_size": 8.9, "mean_absolute_difference_in_changes_between_members_as_percent_of_their_mean_size": 5.8}, "r²SCAN against HSE06": {"on_each_member's_sign": {"agree": 4, "disagree": 0}, "on_each_pair's_order": {"agree": 6, "disagree": 0}, "mean_difference": -0.0475, "mean_absolute_difference_as_percent_of_the_mean_size": 6.5, "mean_absolute_difference_in_changes_between_members_as_percent_of_their_mean_size": 11.4}, "r²SCAN+rVV10 against HSE06": {"on_each_member's_sign": {"agree": 4, "disagree": 0}, "on_each_pair's_order": {"agree": 6, "disagree": 0}, "mean_difference": -0.0425, "mean_absolute_difference_as_percent_of_the_mean_size": 6.5, "mean_absolute_difference_in_changes_between_members_as_percent_of_their_mean_size": 11.9}, "RPBE against HSE06": {"on_each_member's_sign": {"agree": 4, "disagree": 0}, "on_each_pair's_order": {"agree": 6, "disagree": 0}, "mean_difference": -0.005, "mean_absolute_difference_as_percent_of_the_mean_size": 8.9, "mean_absolute_difference_in_changes_between_members_as_percent_of_their_mean_size": 15.4}}}, {"quantity": "the reverse barrier, in eV", "methods_and_checks": ["Plane-wave PAW DFT, with waves that fade out about a cutoff of 510 eV and end at 561, the one k-point (¼, ¼, ¼) and 0.01 eV of Gaussian smearing. A learned potential proposed each route, and r²SCAN and HSE06 each relaxed its ends and its elastic band, unless a member's note says otherwise. The other hybrids are single points on HSE06's path, and the other functionals on r²SCAN's. Each member has its own lowest route, so the partner atoms can differ, as well as what the series changes. A route has a start and an end. Each is this route's own local minimum, with the reactants or the products side by side, and their lowest form can lie well under it. A site alone was relaxed once from the clean stack's structure, with no search for lower forms. Against 10 measured activation energies of H₂'s reaction with dangling bonds and of the H's loss, with zero-point terms, HSE06 was 0.35 eV off on average (16% of their size). That missed our marks, but beat predicting no change between like cases. The others' mean misses were: HISS 0.36 eV (17%), r²SCAN 0.39 eV (18%). At the Si and Ge of a channel, its barriers counted from H₂ in the gas were on average 0.33 eV too low (21%), and its energies to free an H atom 0.48 eV too high (18%). Some of the measured barriers count from H₂ dissolved in the oxide, which could move that first error by 0.1 eV (6%) either way. Those are all in Si, SiGe, SiC or SiO₂, and no other material's, passivant's or step's energy was checked. On Al₂O₃ on GaN(0001): The disorder of so small a cell leaves a built-in field of about 0.9 V/nm in the film, in HSE06, which shifts its levels with depth. The Al₂O₃ has partly ordered, following the crystal, with its O in five planes, so it is no true glass, though its band edges are taken as the glass's."], "members": [{"member": "at a depth of 0.8 Å (O157, which was bonded to two Al and one Ga)", "note": "The two paths differ in whether O212–Al228 changes, so some of the functionals' spread may come from that.", "HSE06": 2.16, "HISS": 2.37, "r²SCAN": 2.16, "r²SCAN+rVV10": 2.14, "RPBE": 1.98}, {"member": "at a depth of 1.1 Å (O154, which was bonded to two Al and one Ga)", "note": "The two paths differ in whether O267–Al275 changes, so some of the functionals' spread may come from that.", "HSE06": 1.92, "HISS": 2.21, "r²SCAN": 1.83, "r²SCAN+rVV10": 1.77, "RPBE": 1.43}, {"member": "at a depth of 2.7 Å (O206, which was bonded to three Al)", "note": "In r²SCAN another route's start, with the reactants placed otherwise, lies 0.15 eV under this one's, so the barrier from there is that much higher.", "HSE06": 1.69, "HISS": 1.82, "r²SCAN": 1.76, "r²SCAN+rVV10": 1.76, "RPBE": 1.85}, {"member": "at a depth of 4.8 Å (O207, which was bonded to three Al)", "HSE06": 2.15, "HISS": 2.38, "r²SCAN": 2.14, "r²SCAN+rVV10": 2.11, "RPBE": 1.92}], "agreement": {"margin": 0.05, "all methods": {"on_each_member's_sign": {"agree": 4, "disagree": 0}, "on_each_pair's_order": {"agree": 4, "disagree": 1, "too_close_to_tell": 1}}, "HISS against HSE06": {"on_each_member's_sign": {"agree": 4, "disagree": 0}, "on_each_pair's_order": {"agree": 5, "disagree": 0, "too_close_to_tell": 1}, "mean_difference": 0.215, "mean_absolute_difference_as_percent_of_the_mean_size": 10.9, "mean_absolute_difference_in_changes_between_members_as_percent_of_their_mean_size": 30.5}, "r²SCAN against HSE06": {"on_each_member's_sign": {"agree": 4, "disagree": 0}, "on_each_pair's_order": {"agree": 5, "disagree": 0, "too_close_to_tell": 1}, "mean_difference": -0.0075, "mean_absolute_difference_as_percent_of_the_mean_size": 2.1, "mean_absolute_difference_in_changes_between_members_as_percent_of_their_mean_size": 29.9}, "r²SCAN+rVV10 against HSE06": {"on_each_member's_sign": {"agree": 4, "disagree": 0}, "on_each_pair's_order": {"agree": 4, "disagree": 0, "too_close_to_tell": 2}, "mean_difference": -0.035, "mean_absolute_difference_as_percent_of_the_mean_size": 3.5, "mean_absolute_difference_in_changes_between_members_as_percent_of_their_mean_size": 41.5}, "RPBE against HSE06": {"on_each_member's_sign": {"agree": 4, "disagree": 0}, "on_each_pair's_order": {"agree": 4, "disagree": 1, "too_close_to_tell": 1}, "mean_difference": -0.185, "mean_absolute_difference_as_percent_of_the_mean_size": 13.4, "mean_absolute_difference_in_changes_between_members_as_percent_of_their_mean_size": 122.0}}}, {"quantity": "the reaction energy, in eV", "methods_and_checks": ["Plane-wave PAW DFT, with waves that fade out about a cutoff of 510 eV and end at 561, the one k-point (¼, ¼, ¼) and 0.01 eV of Gaussian smearing. A learned potential proposed each route, and r²SCAN and HSE06 each relaxed its ends and its elastic band, unless a member's note says otherwise. The other hybrids are single points on HSE06's path, and the other functionals on r²SCAN's. Each member has its own lowest route, so the partner atoms can differ, as well as what the series changes. A route has a start and an end. Each is this route's own local minimum, with the reactants or the products side by side, and their lowest form can lie well under it. A site alone was relaxed once from the clean stack's structure, with no search for lower forms. Against 10 measured activation energies of H₂'s reaction with dangling bonds and of the H's loss, with zero-point terms, HSE06 was 0.35 eV off on average (16% of their size). That missed our marks, but beat predicting no change between like cases. The others' mean misses were: HISS 0.36 eV (17%), r²SCAN 0.39 eV (18%). At the Si and Ge of a channel, its barriers counted from H₂ in the gas were on average 0.33 eV too low (21%), and its energies to free an H atom 0.48 eV too high (18%). Some of the measured barriers count from H₂ dissolved in the oxide, which could move that first error by 0.1 eV (6%) either way. Those are all in Si, SiGe, SiC or SiO₂, and no other material's, passivant's or step's energy was checked. On Al₂O₃ on GaN(0001): The disorder of so small a cell leaves a built-in field of about 0.9 V/nm in the film, in HSE06, which shifts its levels with depth. The Al₂O₃ has partly ordered, following the crystal, with its O in five planes, so it is no true glass, though its band edges are taken as the glass's."], "members": [{"member": "at a depth of 0.8 Å (O157, which was bonded to two Al and one Ga)", "note": "The two paths differ in whether O212–Al228 changes, so some of the functionals' spread may come from that.", "HSE06": -0.9, "HISS": -1.03, "r²SCAN": -0.91, "r²SCAN+rVV10": -0.89, "RPBE": -0.68}, {"member": "at a depth of 1.1 Å (O154, which was bonded to two Al and one Ga)", "note": "The two paths differ in whether O267–Al275 changes, so some of the functionals' spread may come from that.", "HSE06": -1.51, "HISS": -1.78, "r²SCAN": -1.43, "r²SCAN+rVV10": -1.36, "RPBE": -0.99}, {"member": "at a depth of 2.7 Å (O206, which was bonded to three Al)", "note": "In r²SCAN another route's start, with the reactants placed otherwise, lies 0.15 eV under this one's, so the barrier from there is that much higher.", "HSE06": -1.48, "HISS": -1.52, "r²SCAN": -1.66, "r²SCAN+rVV10": -1.67, "RPBE": -1.78}, {"member": "at a depth of 4.8 Å (O207, which was bonded to three Al)", "HSE06": -1.1, "HISS": -1.28, "r²SCAN": -1.16, "r²SCAN+rVV10": -1.12, "RPBE": -0.84}], "agreement": {"margin": 0.05, "all methods": {"on_each_member's_sign": {"agree": 4, "disagree": 0}, "on_each_pair's_order": {"agree": 5, "disagree": 1}}, "HISS against HSE06": {"on_each_member's_sign": {"agree": 4, "disagree": 0}, "on_each_pair's_order": {"agree": 5, "disagree": 0, "too_close_to_tell": 1}, "mean_difference": -0.155, "mean_absolute_difference_as_percent_of_the_mean_size": 12.4, "mean_absolute_difference_in_changes_between_members_as_percent_of_their_mean_size": 33.5}, "r²SCAN against HSE06": {"on_each_member's_sign": {"agree": 4, "disagree": 0}, "on_each_pair's_order": {"agree": 5, "disagree": 0, "too_close_to_tell": 1}, "mean_difference": -0.0425, "mean_absolute_difference_as_percent_of_the_mean_size": 6.6, "mean_absolute_difference_in_changes_between_members_as_percent_of_their_mean_size": 37.6}, "r²SCAN+rVV10 against HSE06": {"on_each_member's_sign": {"agree": 4, "disagree": 0}, "on_each_pair's_order": {"agree": 5, "disagree": 0, "too_close_to_tell": 1}, "mean_difference": -0.0125, "mean_absolute_difference_as_percent_of_the_mean_size": 7.4, "mean_absolute_difference_in_changes_between_members_as_percent_of_their_mean_size": 47.5}, "RPBE against HSE06": {"on_each_member's_sign": {"agree": 4, "disagree": 0}, "on_each_pair's_order": {"agree": 5, "disagree": 0, "too_close_to_tell": 1}, "mean_difference": 0.175, "mean_absolute_difference_as_percent_of_the_mean_size": 26.1, "mean_absolute_difference_in_changes_between_members_as_percent_of_their_mean_size": 113.1}}}, {"quantity": "the top's height over the separated reactants, with the site neutral, any molecule in the gas and any carrier at the band edge of GaN, in eV", "methods_and_checks": ["Plane-wave PAW DFT, with waves that fade out about a cutoff of 510 eV and end at 561, the one k-point (¼, ¼, ¼) and 0.01 eV of Gaussian smearing. A learned potential proposed each route, and r²SCAN and HSE06 each relaxed its ends and its elastic band, unless a member's note says otherwise. The other hybrids are single points on HSE06's path, and the other functionals on r²SCAN's. Each member has its own lowest route, so the partner atoms can differ, as well as what the series changes. A route has a start and an end. Each is this route's own local minimum, with the reactants or the products side by side, and their lowest form can lie well under it. A site alone was relaxed once from the clean stack's structure, with no search for lower forms. Against 10 measured activation energies of H₂'s reaction with dangling bonds and of the H's loss, with zero-point terms, HSE06 was 0.35 eV off on average (16% of their size). That missed our marks, but beat predicting no change between like cases. The others' mean misses were: HISS 0.36 eV (17%), r²SCAN 0.39 eV (18%). At the Si and Ge of a channel, its barriers counted from H₂ in the gas were on average 0.33 eV too low (21%), and its energies to free an H atom 0.48 eV too high (18%). Some of the measured barriers count from H₂ dissolved in the oxide, which could move that first error by 0.1 eV (6%) either way. Those are all in Si, SiGe, SiC or SiO₂, and no other material's, passivant's or step's energy was checked. On Al₂O₃ on GaN(0001): The disorder of so small a cell leaves a built-in field of about 0.9 V/nm in the film, in HSE06, which shifts its levels with depth. The Al₂O₃ has partly ordered, following the crystal, with its O in five planes, so it is no true glass, though its band edges are taken as the glass's."], "members": [{"member": "at a depth of 0.8 Å (O157, which was bonded to two Al and one Ga)", "note": "The two paths differ in whether O212–Al228 changes, so some of the functionals' spread may come from that.", "HSE06": 2.07, "HISS": 2.11, "r²SCAN": 2.0, "r²SCAN+rVV10": 1.88, "RPBE": 2.43}, {"member": "at a depth of 1.1 Å (O154, which was bonded to two Al and one Ga)", "note": "The two paths differ in whether O267–Al275 changes, so some of the functionals' spread may come from that.", "HSE06": 1.26, "HISS": 1.22, "r²SCAN": 1.2, "r²SCAN+rVV10": 1.1, "RPBE": 1.67}, {"member": "at a depth of 2.7 Å (O206, which was bonded to three Al)", "note": "In r²SCAN another route's start, with the reactants placed otherwise, lies 0.15 eV under this one's, so the barrier from there is that much higher.", "HSE06": 1.02, "HISS": 0.88, "r²SCAN": 0.96, "r²SCAN+rVV10": 0.87, "RPBE": 1.79}, {"member": "at a depth of 4.8 Å (O207, which was bonded to three Al)", "HSE06": 2.18, "HISS": 2.18, "r²SCAN": 2.06, "r²SCAN+rVV10": 1.96, "RPBE": 2.57}], "agreement": {"margin": 0.05, "all methods": {"on_each_member's_sign": {"agree": 4, "disagree": 0}, "on_each_pair's_order": {"agree": 5, "disagree": 1}}, "HISS against HSE06": {"on_each_member's_sign": {"agree": 4, "disagree": 0}, "on_each_pair's_order": {"agree": 6, "disagree": 0}, "mean_difference": -0.035, "mean_absolute_difference_as_percent_of_the_mean_size": 3.4, "mean_absolute_difference_in_changes_between_members_as_percent_of_their_mean_size": 13.5}, "r²SCAN against HSE06": {"on_each_member's_sign": {"agree": 4, "disagree": 0}, "on_each_pair's_order": {"agree": 6, "disagree": 0}, "mean_difference": -0.0775, "mean_absolute_difference_as_percent_of_the_mean_size": 4.7, "mean_absolute_difference_in_changes_between_members_as_percent_of_their_mean_size": 4.4}, "r²SCAN+rVV10 against HSE06": {"on_each_member's_sign": {"agree": 4, "disagree": 0}, "on_each_pair's_order": {"agree": 6, "disagree": 0}, "mean_difference": -0.18, "mean_absolute_difference_as_percent_of_the_mean_size": 11.0, "mean_absolute_difference_in_changes_between_members_as_percent_of_their_mean_size": 5.6}, "RPBE against HSE06": {"on_each_member's_sign": {"agree": 4, "disagree": 0}, "on_each_pair's_order": {"agree": 5, "disagree": 1}, "mean_difference": 0.482, "mean_absolute_difference_as_percent_of_the_mean_size": 29.6, "mean_absolute_difference_in_changes_between_members_as_percent_of_their_mean_size": 29.1}}}]}